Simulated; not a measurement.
{"formula": "PtS", "space_group": "P4_2/mmc", "property": "point defect", "of": {"defect": "F on S's site"}, "method": {"name": "DD-RSH-CAM supercell at one k-point, with the atoms held where r²SCAN left them after a search in PBEsol, and corrected for its size", "program": "VASP 6.6.1, with our DFT code for the band gap and the permittivities, and pydefect 0.10.1 for the correction", "known_error": "Seventeen donors' levels were 0.19 eV from measured ones on average, but the six deeper than 0.1 eV were 0.4 off and the worst 1.7."}, "notes": ["Charges from +1 to −1 were calculated, in a supercell of 48 atoms whose images lie 9.9 Å apart. There, at one k-point, VASP relaxed seven defect structures with PBEsol, and then, with r²SCAN, the best at each charge that the defect held. A relaxation stops, often at its first step in the second functional, once it is predicted to gain under 4 meV more in the first or 8 meV in the second, and that gain is counted. One that runs out of steps may have up to 50 meV left. The size correction (after Kumagai and Oba) uses a static permittivity of 12.3 to 16.5 by axis.", "Only the nearest neighbours are listed, so longer bonds may be left out."], "caution": "Some of these results are doubtful; see the notes after them.", "structure": {"cell": {"a": 3.495, "c": 6.112}, "sites": [["Pt", "2c", 0, 0.5, 0], ["S", "2e", 0, 0, 0.25]], "relaxed_in": "r²SCAN", "starting_structure": "a measured one from the Crystallography Open Database"}, "values": {"host_band_gap_eV": 1.67, "stable_charges": [1, 0], "further_charges_may_be_stable": true, "transition_levels": [{"charges": "+1/0", "above_valence_band_eV": null, "below_conduction_band_eV": null}]}, "ground_state": {"method": "r²SCAN", "program": "our DFT code", "energy_above_hull_meV_per_atom": 0, "magnetic_order": "none"}, "notes_on_the_results": {"notes": ["VASP then ran DD-RSH-CAM on three of the defect's structures and on the perfect cell, with the atoms held. Those are the states that were stable in r²SCAN or might become so, and the hybrid hasn't tested any other charge. The valence-band top is the perfect cell's highest level, moved by r²SCAN's step from its k-point to the true top, and the gap of 1.7 eV is DD-RSH-CAM's by our DFT code. These values leave out spin–orbit coupling, which narrows the ground state's gap by 0.09 eV. DD-RSH-CAM's share of exact exchange falls from 100% at short range to 8% at long range, which is the inverse of the crystal's electronic permittivity, and is half way between at 0.3 Å. Where a band edge is made of d levels whose shell isn't full, DD-RSH-CAM's gap can be far too wide: by 1 to 3 eV in the monoxides from MnO to NiO (Liu et al., 2020, J. Phys.: Condens. Matter 32, 015502). In our tests it is 0.7 eV too wide in TiO₂, whose shell is empty, and in LiCoO₂, whose cobalt has no moment, it is 6.5 eV where HSE06 gives 4.2.", "A carrier that is widely spread in r²SCAN isn't shown to be localised in the hybrid. In so small a cell its exchange with itself and the size correction then make its level too deep, so that isn't settled.", "A charge of −1 isn't counted, since its last carriers may belong to the host, and stay near the defect only in so small a cell. But it may be a real state of the defect.", "As the Fermi level rises through the gap, the defect's charge seems to go from +1 to 0, then −1. (+1/0) isn't settled, and came out 1.17 eV above the valence-band top and 0.50 eV below the conduction-band bottom. (0/−1) isn't settled, and came out 1.60 eV above the valence-band top and 0.07 eV below the conduction-band bottom.", "Counting from the valence-band top, the study from r²SCAN's energies, in HSE06's gap of 1.7 eV, has (+1/0) at 1.44 eV. That puts (+1/0) 0.21 eV below HSE06's conduction-band bottom.", "At a charge of +1, it has 4 Pt at 2.32 to 2.36 Å, where S had 4 Pt at 2.32 Å. At a charge of 0, with one unpaired electron and 62% of the atoms' spin on four Pt, it has 4 Pt at 2.33 to 2.36 Å, where S had 4 Pt at 2.32 Å. At a charge of −1, it has 4 Pt at 2.31 to 2.39 Å, where S had 4 Pt at 2.32 Å.", "The remaining notes are on the crystal's structure and ground state.", "Learned potentials relaxed some other structures of this formula and put them higher, and DFT didn't calculate them, so one may still be lower.", "At its size, the gap in r²SCAN is typically 20 to 40% too narrow, by our tests, and can be under half the real one."]}, "run_times": {"this_property": ["Our DFT code, r²SCAN DFPT permittivity and Born charges with their ground state (4 atoms, 486 k-points, 800-point k-mesh for the field's response in a reduced basis): 3.7 min on 4 vCPUs (Intel Xeon).", "Our DFT code, RPA@r²SCAN dielectric matrix at one q-point with its ground state (4 atoms, 8 k-points, 670 empty bands, 150 eV screening cutoff): 4 s on 4 vCPUs (AMD EPYC).", "Our DFT code, DD-RSH-CAM single point (4 atoms, 216 k-points): 9 s on 16 vCPUs (AMD EPYC).", "Our DFT code, DD-RSH-CAM's screened stand-in single point with band energies (4 atoms, 216 k-points, bands at 2 k-points): 18 s on 16 vCPUs (AMD EPYC).", "Our DFT code, r²SCAN single point (4 atoms, 128 k-points): 1 s on 4 vCPUs (AMD EPYC).", "Our DFT code, HSE06 single point with band energies (4 atoms, 216 k-points, bands at 2 k-points): 30 s on 16 vCPUs (AMD EPYC).", "Our DFT code, r²SCAN single point with band energies (4 atoms, 405 k-points, bands at 4 k-points): 3 s on 4 vCPUs (AMD EPYC).", "Our DFT code, r²SCAN DFPT Γ-point phonons, permittivity and Born charges with their ground state (4 atoms, 486 k-points, 800-point k-mesh for the field's response in a reduced basis): 63 s on 16 vCPUs (AMD EPYC).", "pydefect, finite-size charge corrections, 9 runs: 2 to 3 s each on 4 vCPUs, summing to 19 s.", "Its runs, timed or not, include those on the perfect crystal, and the semilocal search for the defect's structures."]}}